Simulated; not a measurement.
{"formula": "SiS2", "space_group": "I-42d", "property": "point defect", "of": {"defect": "Si on S's site"}, "method": {"name": "r²SCAN supercell at one k-point, searched from several starting structures in PBEsol, corrected for its size, and set against HSE06's band edges", "program": "VASP 6.6.1, with our DFT code for the band edges and the permittivity, and pydefect 0.10.1 for the correction", "known_error": "This sort of defect wasn't checked systematically, but donors' levels deeper than 0.1 eV were 0.4 eV from measured ones on average, and anion vacancies' 0.6 eV; formation energies were 0.5 eV off for Schottky and Frenkel pairs, nearly all in halides, and a like calculation of neutral oxygen vacancies was 0.8 eV off."}, "notes": ["Charges from +4 to −2 were calculated, in a supercell of 48 atoms whose images lie 11.1 Å apart. There, at one mean-value k-point, away from Γ, VASP relaxed 20 defect structures with PBEsol, and then, with r²SCAN, the best at each charge that the defect held. A relaxation stops, often at its first step in the second functional, once it is predicted to gain under 4 meV more in the first or 8 meV in the second, and that gain is counted. One that runs out of steps may have up to 50 meV left. The size correction (after Kumagai and Oba) uses a static permittivity of 6.7 to 7.7 by axis.", "The remaining notes are on the crystal's structure and ground state.", "The measured crystal that matches it was made under high pressure, and may be only metastable at normal pressure.", "A real form can lie above another if it is made at high pressure or temperature. DFT can also misrank two forms, as r²SCAN puts rutile above anatase, and hcp Co above bcc.", "The gap in r²SCAN is typically 20 to 30% too narrow, by our tests."], "caution": "Some of these results are doubtful; see the notes after them.", "structure": {"cell": {"a": 5.553, "c": 8.7}, "sites": [["Si", "4a", 0, 0, 0], ["S", "8d", 0.2177, 0.25, 0.125]], "relaxed_in": "r²SCAN", "starting_structure": "a measured one from the Crystallography Open Database"}, "values": {"host_band_gap_eV": 4.2, "stable_charges": null, "transition_levels": [{"charges": "+4/+2", "above_valence_band_eV": null, "below_conduction_band_eV": null}, {"charges": "+2/+1", "above_valence_band_eV": null, "below_conduction_band_eV": null}, {"charges": "+1/0", "above_valence_band_eV": null, "below_conduction_band_eV": null}, {"charges": "0/-1", "above_valence_band_eV": 2.6, "below_conduction_band_eV": 1.61}, {"charges": "-1/-2", "above_valence_band_eV": 4.02, "below_conduction_band_eV": 0.18}], "formation_energy_with_fermi_level_at_valence_band_top_eV": {"+4": null, "+3": null, "+2": null, "+1": null, "0": 2.64, "-1": 5.23, "-2": 9.25}, "formation_energy_with_fermi_level_in_mid_gap_eV": 2.64, "growth_for_these_energies": {"favours_the_defect": "most", "chemical_potentials_from_elements_at_0_K_eV": {"Si": 0.0, "S": -1.11}, "in_equilibrium_with": ["elemental Si"]}, "opposite_growth": {"chemical_potentials_from_elements_at_0_K_eV": {"Si": -2.22, "S": 0.0}, "in_equilibrium_with": ["elemental S"], "adds_to_formation_energy_eV": 3.33}, "unpaired_electrons": {"+4": null, "+2": null, "+1": null, "0": 0, "-1": 1, "-2": 0}}, "ground_state": {"method": "r²SCAN", "program": "our DFT code", "energy_above_hull_meV_per_atom": 22, "magnetic_order": "none"}, "notes_on_the_results": {"notes": ["Aligned by the mean electrostatic potential, HSE06's valence-band top lies 0.46 eV below r²SCAN's, and its conduction-band bottom 0.19 eV above r²SCAN's, whose gap is 3.56 eV with the supercell's settings. Unless it is said below, a deep level stays put while those edges move, so its depth changes by that edge's shift.", "At a charge of −2, it has 2 Si at 2.21 Å, where S had 2 Si at 2.14 Å, and lies 0.4 Å off the site. At a charge of −1, with one unpaired electron and 65% of the atoms' spin on one Si, it has 2 Si at 2.29 Å, where S had 2 Si at 2.14 Å, and lies 0.4 Å off the site. At a charge of 0, it has 2 Si at 2.37 to 2.44 Å, where S had 2 Si at 2.14 Å, and lies 0.7 Å off the site. At a charge of +1, with one unpaired electron and 60% of the atoms' spin on one Si, it has 2 Si at 2.36 to 2.50 Å and 1 S at 2.42 Å, where S had 2 Si at 2.14 Å, and lies 0.6 Å off the site, and one S atom has moved 0.9 Å towards the defect's site. At a charge of +2, it has 4 S at 2.37 to 2.81 Å, where S had 2 Si at 2.14 Å (of which 2 Si are now 3.21 to 3.75 Å away), and lies 2.0 Å off the site, and 2 S atoms have moved 0.6 to 0.7 Å towards the defect's site.", "That near the conduction-band bottom, and at so high a charge, (−1/−2) may not lie in the gap at all, given the error of the correction for the cell's size.", "Where this defect's charge is +4, +3 or +2, an atom has left its site, or a carrier lies some way off, so the defect has no clear centre. The size correction's point charge is then put at whichever of several places, among the defect's parts, makes the correction largest. One point charge describes so extended a defect only roughly, so those energies and their levels are less sure.", "With the Fermi level near enough to the valence-band top its energy may be below zero, and if so it would form until it had pushed the Fermi level back.", "The size correction reaches 3.7 eV, so the energy at a charge of +4 and +3 is less sure. The level (−1/−2) lies inside r²SCAN's own conduction band, and would leave the gap if it moved with that edge to HSE06's. Its structure at a charge of +4 isn't described here, and may differ by bonds that are broken or made. No charge more positive than +4 was calculated, though it may reach one, so a level may be missing, and the formation energy too high. At a charge of +2 it has moved so far that it is really an interstitial beside a vacancy. Only the nearest neighbours are listed, so longer bonds may be left out. HSE06 often makes so wide a gap too narrow, by a few tenths of an eV or, in the widest, by over 2 eV, so levels may lie further from one edge or both than is given, and one just inside the true gap may be missed. The edges' error also passes into the formation energies of charged states, and of those with a shallow or localised carrier.", "At one or more charges, the potentials at the distant atoms, on which the correction for the supercell's size is aligned, disagree among themselves. So that correction is unusually uncertain there, and the values that it's likeliest to spoil aren't given.", "With two or more holes, this defect may have a lower structure than the search found, since the atoms around it can then bond or move in more ways than were tried. So the values that this is likeliest to change aren't given, and the others are for the structures that were found.", "The remaining notes are on the crystal's structure and ground state.", "The crystal lies 22 meV per atom above another structure of this formula, one built by analogy with a form of GeS₂, in space group P2_1/c, whose strongest bonds, judged by their lengths, form layers."]}, "run_times": {"this_property": ["Our DFT code, r²SCAN single point (6 atoms, 75 k-points): 5 s on 4 vCPUs (AMD EPYC).", "Our DFT code, HSE06 single point with band energies (6 atoms, 75 k-points, bands at 2 k-points): 17 s on 16 vCPUs (AMD EPYC).", "Our DFT code, r²SCAN single point with band energies (6 atoms, 128 k-points, bands at 4 k-points): 5 s on 4 vCPUs (AMD EPYC).", "Our DFT code, r²SCAN DFPT Γ-point phonons, permittivity and Born charges with their ground state (6 atoms, 75 k-points, further k-points of its own for the field's response): 19 s on 4 vCPUs (AMD EPYC).", "pydefect, finite-size charge corrections, 23 runs: 2 to 3 s each on 4 vCPUs, summing to 47 s.", "Its runs, timed or not, include those on the perfect crystal, and any on an element, but not those behind its hull of competing phases."]}}